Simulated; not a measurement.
{"formula": "BiIn2GaSe6", "space_group": "C2/c", "property": "effective masses", "method": {"name": "r²SCAN+rVV10 without spin–orbit coupling or phonons, as the bare bands' conductivity masses, averaged over each edge's carriers at 300 K", "program": "The DFT code and BoltzTraP2 26.3.1", "known_error": "Without spin–orbit coupling, masses in compounds of Tl, Pb, Bi, Po or At can be far off, and in our tests on two lead chalcogenides were about four times the measured ones or more."}, "notes": ["A carrier's mass is the harmonic mean over directions.", "The distance to the next band is the least at one k-point, among the states within 0.1 eV of the edge.", "Spin–orbit coupling on its heavy atoms can change the masses markedly.", "Coordinates of k are in the reciprocal axes of the conventional cell.", "The remaining notes are on the crystal's structure and ground state.", "Without spin–orbit coupling, the gap in r²SCAN+rVV10 of a compound of Pb, Bi or Po can be far wider than the real one, as it is in PbTe and Bi₂Te₃.", "With spin–orbit coupling a gap in r²SCAN+rVV10 is usually too narrow, so it needn't be nearer the real one than the gap without."], "caution": "The crystal's structure or ground state is in some doubt; see the notes after the results.", "values": {"electron_mass_mₑ": 0.46, "electron_masses_by_direction_mₑ": {"along b": 0.31, "along c": 0.34, "normal to the bc plane": 2.2}, "electron_density_of_states_mass_mₑ": 0.83, "effective_density_of_conduction_states_at_300_K_per_cm3": 1.9e+19, "conduction_bottom_at": "near k = (0.26, 0, 0.01)", "distance_to_the_next_conduction_band_eV": 0.23, "hole_mass_mₑ": 1.6, "hole_masses_by_direction_mₑ": {"at 9° from the normal to the bc plane": 1.1, "at 9° from c": 1.6, "along b": 2.8}, "hole_density_of_states_mass_mₑ": 3.3, "effective_density_of_valence_states_at_300_K_per_cm3": 1.5e+20, "valence_top_at": "near k = (0.9, 0, −0.54)", "distance_to_the_next_valence_band_eV": 0.0}, "structure": {"cell": {"a": 12.893, "b": 13.524, "c": 7.109, "beta": 111.88}, "sites": [["Bi", "4e", 0, 0.0943, 0.25], ["In", "8f", 0.1067, 0.4114, 0.1446], ["Ga", "4e", 0, 0.8272, 0.25], ["Se", "8f", 0.1329, 0.0642, 0.6788], ["Se", "8f", 0.1331, 0.2294, 0.0718], ["Se", "8f", 0.1234, 0.4102, 0.5262]], "relaxed_in": "r²SCAN+rVV10", "starting_structure": "a calculated one from the Alexandria database"}, "ground_state": {"method": "r²SCAN+rVV10", "program": "dft", "energy_above_hull_meV_per_atom": 73, "magnetic_order": "none"}, "notes_on_the_results": {"notes": ["The remaining notes are on the crystal's structure and ground state.", "The crystal's strongest bonds, judged by their lengths, formed layers before its relaxation, and now form a three-dimensional network.", "The ground state's band edges weren't searched for again with spin–orbit coupling, so its gap with that may be too wide."]}, "run_times": {"this_property": ["r²SCAN+rVV10 single point with band energies, 6 runs (20 atoms, 18 k-points): from 14 s (bands at 32 k-points) to 87 s (bands at 320 k-points) on 16 vCPUs (AMD EPYC), summing to 5.7 min.", "r²SCAN+rVV10 single point with band energies (20 atoms, 18 k-points, bands at 2 k-points): 23 s on 4 vCPUs (AMD EPYC).", "BoltzTraP2, band interpolation and Boltzmann transport (20 atoms, 6 bands, 734 irreducible k-points): 14 s on 4 vCPUs (Intel Xeon).", "Together these used 94 vCPU-minutes."]}}